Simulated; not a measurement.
{"formula": "Mg2Al2Te5", "space_group": "P-3m1", "property": "band gap", "method": {"name": "HSE06, without phonons or spin–orbit coupling, but for the values that name the coupling", "program": "dft", "known_error": "In our tests on 150 semiconductors to which it gave 1 to 4 eV, HSE06 missed the measured gap by 0.3 eV on average, and was up to about 1 eV too narrow in ionic ones."}, "notes": ["HSE06's band edges were sought on its k-mesh, at points where the ground state's bands lie at or near their edges, and where its own levels pointed to a narrower gap. So a place that symmetry doesn't fix is usually taken from those bands, and is only rough.", "The change that spin–orbit coupling makes to the gap is from HSE06 made self-consistent with it.", "In our tests on 16 gaps under 4 eV, HSE06 with the coupling was 0.2 eV narrower than measured on average, and it can be 1 eV narrower in an ionic crystal.", "Coordinates of k are in the reciprocal axes of the conventional cell."], "structure": {"cell": {"a": 4.215, "c": 17.465}, "sites": [["Mg", "2d", "1/3", "2/3", 0.099], ["Al", "2d", "1/3", "2/3", 0.6697], ["Te", "1a", 0, 0, 0], ["Te", "2d", "1/3", "2/3", 0.3978], ["Te", "2d", "1/3", "2/3", 0.8139]], "relaxed_in": "r²SCAN+rVV10", "starting_structure": "a calculated one from the Alexandria database"}, "values": {"band_gap_eV": 1.44, "gap_type": "indirect", "valence_top_at": "near k = (0.07, 0, 0.33)", "conduction_bottom_at": "M", "least_direct_gap_eV": 1.52, "least_direct_gap_at": "Γ", "band_gap_with_spin_orbit_eV": 1.15, "least_direct_gap_with_spin_orbit_eV": 1.24}, "ground_state": {"method": "r²SCAN+rVV10", "program": "dft", "energy_above_hull_meV_per_atom": 32, "band_gap_eV": 1.12, "band_gap_with_spin_orbit_eV": 0.86, "magnetic_order": "none"}, "run_times": {"this_property": ["HSE06 single point with band energies, 2 runs (9 atoms): 10 s (16 k-points, bands at 1 k-point) and 34 s (98 k-points, bands at 4 k-points) on 16 vCPUs (AMD EPYC).", "HSE06+SOC single point with band energies (9 atoms, 16 k-points, bands at 1 k-point): 73 s on 16 vCPUs (AMD EPYC).", "Together these used 31 vCPU-minutes."]}}